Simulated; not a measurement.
{"formula": "Zn4ZrTiO8", "space_group": "C2/m", "property": "band gap", "method": {"name": "HSE06, without phonons or spin–orbit coupling, but for the values that name the coupling", "program": "dft", "known_error": "In our tests on 25 oxides of early transition metals to which it gave 2 to 4 eV, HSE06 missed the measured gap, mostly an edge of absorption, by 0.4 eV on average, and was usually too wide."}, "notes": ["Coordinates of k are in the reciprocal axes of the conventional cell."], "values": {"band_gap_eV": 3.54, "gap_type": "indirect", "valence_top_at": "zone-boundary point k = (1, 0, 0)", "conduction_bottom_at": "Γ", "least_direct_gap_eV": 3.8, "least_direct_gap_at": "zone-boundary point k = (1, 0, 0)", "band_gap_with_spin_orbit_eV": 3.54}, "structure": {"cell": {"a": 10.614, "b": 5.94, "c": 6.145, "beta": 125.16}, "sites": [["Zn", "4e", 0.25, 0.25, 0], ["Zn", "4i", 0.3607, 0, 0.6056], ["Zr", "2a", 0, 0, 0], ["Ti", "2c", 0, 0, 0.5], ["O", "4i", 0.226, 0, 0.7355], ["O", "4i", 0.2385, 0, 0.2164], ["O", "8j", 0.0028, 0.2282, 0.2642]], "relaxed_in": "r²SCAN", "starting_structure": "a calculated one from the Materials Project"}, "ground_state": {"method": "r²SCAN", "program": "dft", "energy_above_hull_meV_per_atom": 76, "band_gap_eV": 2.25, "magnetic_order": "none"}, "notes_on_the_results": {"notes": ["Spin–orbit coupling doesn't change the gap in r²SCAN on this structure, and so is taken not to change HSE06's."]}, "run_times": {"this_property": ["HSE06 single point (14 atoms, 4×4×4 k-mesh): 13 s on 16 vCPUs (AMD EPYC).", "r²SCAN+SOC single point with band energies (14 atoms, 4×4×4 k-mesh, with a search for the band edges over many further k-points): 11 s on 16 vCPUs (AMD EPYC).", "Together these used 6.4 vCPU-minutes.", "Of these, the runs added for a study of the band edges with spin–orbit coupling (methods run: r²SCAN+SOC) used 2.9 vCPU-minutes.", "A calculation may also rest on runs that weren't added for it."]}}